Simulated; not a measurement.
{"formula": "TlBi5S8", "space_group": "Cm", "property": "orbital make-up of the electronic states", "method": {"name": "r²SCAN+rVV10, with Löwdin's projections of the states", "program": "our DFT code", "known_error": "In our tests on 61 crystals, our DFT code and VASP agreed within 0.05 eV on a centre and 1 point on a share nine times in ten, but another choice of orbitals often changes a share by 10 to 60% of itself, and typically moves a centre by 0.1 eV, or by 0.3 for an early metal's d and 0.7 for a metal's p."}, "notes": ["Our DFT code projects the states on free atoms' orbitals, made orthogonal by Löwdin's method, and our own script averages over energy, so counts and shares are approximate.", "A shell's centre is the mean energy of the middle 80% of its filled states, over all its element's atoms, and its marks are the means around their 10% and 90% points. Its count includes its share of the bonds, so a formally empty shell has one too.", "Energies are from the valence-band top, and states are counted down to −17 eV. A shell may have gaps between its marks, so its centre is a mean and needn't be a level. Weight in a distant band can pull a mark far out, and the centre too.", "The shares of the highest filled and the lowest empty state are means over any states that are degenerate with them. Those within 0.3 eV can differ, since a flatter band nearby can outweigh that state.", "The rest of the states lies in shells that aren't named, such as most elements' outer s, or in no orbital, as between the atoms.", "These states are calculated without spin–orbit coupling, which would split Bi 6p and Tl 6p, and could mix or swap the make-up of the band edges.", "The remaining notes are on the crystal's structure and ground state.", "The ground state's two gaps alone don't show whether spin–orbit coupling has inverted the bands.", "Without spin–orbit coupling, the gap in r²SCAN+rVV10 of a compound of Pb, Bi or Po can be far wider than the real one, as it is in PbTe and Bi₂Te₃.", "With spin–orbit coupling a gap in r²SCAN+rVV10 is usually too narrow, unless the bands are inverted, so it needn't be nearer the real one than the gap without."], "caution": "The crystal's structure or ground state is in some doubt; see the notes after the results.", "values": {"filled_shells": {"Tl 6s": {"electrons_per_atom": 1.9, "centre_eV": -4.67, "lower_mark_eV": -5.5, "upper_mark_eV": -1.8}, "Tl 6p": {"electrons_per_atom": 0.8, "centre_eV": null, "lower_mark_eV": null, "upper_mark_eV": -0.8}, "Bi 6s": {"electrons_per_atom": 2.0, "centre_eV": -9.94, "lower_mark_eV": -13.6, "upper_mark_eV": -2.5}, "Bi 6p": {"electrons_per_atom": 2.2, "centre_eV": null, "lower_mark_eV": null, "upper_mark_eV": -2.1}, "S 3p": {"electrons_per_atom": 4.7, "centre_eV": -2.24, "lower_mark_eV": -5.0, "upper_mark_eV": -0.6}}, "shares_within_0.3_eV_of_the_valence_band_top_percent": {"S 3p": 81, "Bi 6s": 15, "Bi 6p": 2, "Tl 6p": 1, "the rest": 2}, "shares_within_0.3_eV_of_the_conduction_band_bottom_percent": {"Bi 6p": 64, "S 3p": 11, "Tl 6p": 4, "Bi 6s": 1, "the rest": 20}, "shares_of_the_highest_filled_state_percent": {"S 3p": 81, "Bi 6s": 14, "Bi 6p": 2, "Tl 6p": 1, "the rest": 1}, "shares_of_the_lowest_empty_state_percent": {"Bi 6p": 68, "S 3p": 5, "Tl 6p": 5, "the rest": 22}}, "structure": {"cell": {"a": 20.796, "b": 4.015, "c": 10.006, "beta": 104.61}, "sites": [["Tl", "2a", 0, 0, 0], ["Bi", "2a", 0.1324, 0, 0.5388], ["Bi", "2a", 0.1798, 0, 0.9255], ["Bi", "2a", 0.4756, 0, 0.5787], ["Bi", "2a", 0.7691, 0, 0.2435], ["Bi", "2a", 0.8214, 0, 0.6363], ["S", "2a", 0.0503, 0, 0.74], ["S", "2a", 0.245, 0, 0.4432], ["S", "2a", 0.306, 0, 0.0959], ["S", "2a", 0.3996, 0, 0.7818], ["S", "2a", 0.5593, 0, 0.3933], ["S", "2a", 0.6383, 0, 0.0763], ["S", "2a", 0.7086, 0, 0.7439], ["S", "2a", 0.8946, 0, 0.4351]], "relaxed_in": "r²SCAN+rVV10", "starting_structure": "a calculated one from the Alexandria database"}, "ground_state": {"method": "r²SCAN+rVV10", "program": "our DFT code", "energy_above_hull_meV_per_atom": 62, "magnetic_order": "none"}, "notes_on_the_results": {"notes": ["Part of Tl 6p lies far down, among the s bands, which pull its lower mark down to −12.9 eV, and can pull its centre too, which comes out at −4.09 eV, so neither is given as a value.", "Part of Bi 6p lies far down, among the s bands, which pull its lower mark down to −12.4 eV, and can pull its centre too, which comes out at −4.41 eV, so neither is given as a value.", "The remaining notes are on the crystal's structure and ground state.", "The crystal's relaxation moved far from the starting structure."]}, "run_times": {"this_property": ["Our DFT code, r²SCAN+rVV10 single point with density of states (14 atoms, 147 k-points, 1,176-point k-mesh for the density of states): 5.3 min on 16 vCPUs (Intel Xeon)."]}}